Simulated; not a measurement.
{"material": "Ti(0001) on TiAl-ended Ti₃AlN(111) (antiperovskite structure)", "family": "metal films on ceramics with which they would react", "design": {"metal": "Ti(0001)", "substrate": "Ti3AlN(111):TiAl"}, "interface": "Ti(0001) on TiAl-ended Ti₃AlN(111) (antiperovskite structure)", "metal_structure": "hcp", "model": "A clean film on a clean face, at 0 K. It is strained to a common cell with at least six of its atoms to a layer, and never to a smaller one or a multiple of that, even where the two lattices match, so it usually meets the face at many different sites. The work of adhesion is the work to part them, or twice the metal's surface energy if that is less. The contact angle follows from it by the Young–Dupré equation.", "method": "r²SCAN+rVV10 with PAW at 450 eV, in the DFT code. The learned potential PET-MAD searched for the face's reconstruction and the film's placing, and DFT relaxed the lowest that it found, with the ceramic's lower half held and the film's outer layers rigid. There is no dipole correction. Each material's crystal and surface energy, and an insulator's band edges, were calculated once beforehand, and aren't among this design's timed runs.", "check_against_measurements": {"summary": "This method failed its check. On 45 pairs that would react, changes in the work of adhesion were 1.3 J/m² from those of liquid drops, mostly read at second hand, where 0.45 was allowed and predicting none gives 0.94. Under half of the large changes had the right sign. The drops' works were divided by 0.78, for temperature. A real drop lies on the products of its reaction, while this film lies on the unreacted crystal. The angle was not scored, and the height and any barrier are unchecked.", "properties": {}}, "warnings": ["This face's ending names its highest atoms, or an ionic crystal's highest cation, which needn't make up its whole outer plane."], "caution": "Some of these results are doubtful; see the notes after them.", "work_of_adhesion_J_per_m2": 4.5, "work_to_part_J_per_m2": 4.5, "work_to_part_before_sides_relax_J_per_m2": 4.71, "work_to_part_by_PET_MAD_J_per_m2": 3.97, "given_back_as_sides_relax_J_per_m2": {"film": 0.12, "ceramic": 0.09}, "contact_angle_degrees": 29, "metal_surface_energy_J_per_m2": 2.4, "ceramic_surface_energy_mean_of_both_faces_J_per_m2": 2.46, "first_layer_above_highest_ceramic_atom_angstrom": 2.31, "first_layer_to_nearest_ceramic_atom": {"Ti–Ti": {"least_angstrom": 2.63, "mean_angstrom": 2.79, "film_atoms": 13, "film_atoms_near_the_least": 11, "near_means_within_angstrom": 0.35}, "Ti–Al": {"least_angstrom": 2.66, "mean_angstrom": 3.21, "film_atoms": 13, "film_atoms_near_the_least": 6, "near_means_within_angstrom": 0.35}, "Ti–N": {"least_angstrom": 3.69, "mean_angstrom": 4.2, "film_atoms": 13, "film_atoms_near_the_least": 5, "near_means_within_angstrom": 0.35}}, "in_the_top_angstrom_of_a_cell_of_the_bare_face": "1 Al and 3 Ti", "area_angstrom2": 87.5, "film_principal_strains": [-0.0476, -0.0476], "angle_as_laid_between_film_shortest_in_plane_bond_and_face_shortest_repeat_degrees": 16.1, "k_mesh": [3, 3, 1], "crystals": ["Ti₃AlN is indexed in Pm-3m, with a = 4.105 Å, as DFT relaxed it. It started from the Materials Project's entry mp-10675, which PET-MAD relaxed first."], "structure_relaxed_by_PET_MAD": {"cell_angstrom": [[-8.707, -5.027, 0.0], [0.0, -10.054, 0.0], [0.0, 0.0, 28.642]], "elements": ["Ti", "Ti", "Ti", "Ti", "Ti", "Ti", "Ti", "Ti", "Ti", "Al", "Al", "Al", "N", "N", "N", "Ti", "Ti", "Ti", "Ti", "Ti", "Ti", "Ti", "Ti", "Ti", "Al", "Al", "Al", "N", "N", "N", "Ti", "Ti", "Ti", "Ti", "Ti", "Ti", "Ti", "Ti", "Ti", "Al", "Al", "Al", "N", "N", "N", "Ti", "Ti", "Ti", "Ti", "Ti", "Ti", "Ti", "Ti", "Ti", "Al", "Al", "Al", "N", "N", "N", "Ti", "Ti", "Ti", "Ti", "Ti", "Ti", "Ti", "Ti", "Ti", "Ti", "Ti", "Ti", "Ti", "Ti", "Ti", "Ti", "Ti", "Ti", "Ti", "Ti", "Ti", "Ti", "Ti", "Ti", "Ti", "Ti", "Ti", "Ti", "Ti", "Ti", "Ti", "Ti", "Ti", "Ti", "Ti", "Ti", "Ti", "Ti", "Ti", "Ti", "Ti", "Ti", "Ti", "Ti", "Ti", "Ti", "Ti", "Ti", "Ti", "Ti", "Ti", "Ti"], "positions_angstrom": [[0.044, -1.727, 13.587], [-5.924, -11.654, 13.509], [-2.865, -6.698, 13.486], [-7.287, -9.17, 13.631], [-4.282, -4.103, 13.534], [-1.484, -9.309, 13.51], [-1.413, -4.166, 13.571], [-7.261, -14.294, 13.526], [-4.388, -9.192, 13.537], [-2.932, -11.7, 13.569], [-0.08, -6.772, 13.501], [-5.693, -6.661, 13.5], [0.025, -3.359, 12.333], [-5.81, -13.383, 12.394], [-2.911, -8.399, 12.337], [-2.924, -10.074, 11.158], [-0.002, -5.055, 11.189], [-5.774, -5.013, 11.182], [-1.46, -2.505, 11.19], [-7.263, -12.603, 11.152], [-4.34, -7.54, 11.132], [-4.373, -12.558, 11.171], [-1.447, -7.581, 11.139], [-7.226, -7.535, 11.179], [-5.818, -10.049, 11.165], [-2.891, -5.018, 11.168], [0.011, -10.072, 11.176], [-2.904, -1.687, 9.97], [0.002, -6.705, 9.966], [-5.802, -6.69, 9.966], [-2.902, -3.352, 8.767], [0.0, -8.379, 8.767], [-5.805, -8.379, 8.767], [-4.354, -10.892, 8.767], [-1.451, -5.865, 8.767], [-7.256, -5.865, 8.767], [-1.451, -0.838, 8.767], [-7.256, -10.892, 8.767], [-4.354, -5.865, 8.767], [-0.0, -3.352, 8.767], [-5.805, -3.352, 8.767], [-2.902, -8.379, 8.767], [-5.807, -10.053, 7.55], [-2.904, -5.025, 7.55], [-0.002, -10.053, 7.55], [-0.002, -1.638, 6.321], [-5.807, -11.692, 6.321], [-2.905, -6.665, 6.321], [-7.23, -9.23, 6.323], [-4.328, -4.203, 6.323], [-1.425, -9.23, 6.323], [-1.483, -4.203, 6.322], [-7.288, -14.258, 6.322], [-4.386, -9.23, 6.322], [-2.904, -11.728, 6.433], [-0.002, -6.7, 6.433], [-5.807, -6.7, 6.433], [-0.003, -3.348, 5.5], [-5.808, -13.402, 5.5], [-2.906, -8.375, 5.5], [-7.804, -11.188, 15.914], [-10.008, -13.086, 15.906], [-9.395, -15.835, 15.993], [-8.654, -18.604, 16.012], [-11.921, -15.139, 15.911], [-11.276, -18.046, 15.957], [-10.628, -20.614, 15.931], [-13.811, -17.227, 15.964], [-13.384, -19.98, 16.033], [-12.771, -22.579, 15.86], [-16.027, -18.964, 16.1], [-15.537, -21.786, 15.939], [-14.605, -14.503, 16.016], [-9.093, -20.209, 18.372], [-11.157, -12.068, 18.36], [-10.405, -14.724, 18.395], [-9.749, -17.468, 18.398], [-13.076, -14.038, 18.401], [-12.372, -16.704, 18.345], [-11.769, -19.445, 18.374], [-15.077, -16.007, 18.378], [-14.414, -18.669, 18.368], [-13.822, -21.415, 18.369], [-8.45, -12.803, 18.344], [-7.753, -15.567, 18.367], [-15.771, -23.341, 18.401], [-7.965, -11.32, 20.829], [-9.975, -13.253, 20.829], [-9.305, -15.96, 20.829], [-8.635, -18.667, 20.829], [-11.984, -15.187, 20.829], [-11.314, -17.894, 20.829], [-10.644, -20.601, 20.829], [-13.993, -17.12, 20.829], [-13.324, -19.827, 20.829], [-12.654, -22.534, 20.829], [-16.003, -19.054, 20.829], [-15.333, -21.761, 20.829], [-14.663, -14.413, 20.829], [-9.082, -20.214, 23.142], [-11.091, -12.093, 23.142], [-10.421, -14.8, 23.142], [-9.751, -17.507, 23.142], [-13.1, -14.027, 23.142], [-12.43, -16.734, 23.142], [-11.761, -19.44, 23.142], [-15.11, -15.96, 23.142], [-14.44, -18.667, 23.142], [-13.77, -21.374, 23.142], [-8.412, -12.866, 23.142], [-7.742, -15.573, 23.142], [-15.78, -23.308, 23.142]]}, "structure_relaxed_by_DFT": {"cell_angstrom": [[-8.707, -5.027, 0.0], [0.0, -10.054, 0.0], [0.0, 0.0, 28.642]], "elements": ["Ti", "Ti", "Ti", "Ti", "Ti", "Ti", "Ti", "Ti", "Ti", "Al", "Al", "Al", "N", "N", "N", "Ti", "Ti", "Ti", "Ti", "Ti", "Ti", "Ti", "Ti", "Ti", "Al", "Al", "Al", "N", "N", "N", "Ti", "Ti", "Ti", "Ti", "Ti", "Ti", "Ti", "Ti", "Ti", "Al", "Al", "Al", "N", "N", "N", "Ti", "Ti", "Ti", "Ti", "Ti", "Ti", "Ti", "Ti", "Ti", "Al", "Al", "Al", "N", "N", "N", "Ti", "Ti", "Ti", "Ti", "Ti", "Ti", "Ti", "Ti", "Ti", "Ti", "Ti", "Ti", "Ti", "Ti", "Ti", "Ti", "Ti", "Ti", "Ti", "Ti", "Ti", "Ti", "Ti", "Ti", "Ti", "Ti", "Ti", "Ti", "Ti", "Ti", "Ti", "Ti", "Ti", "Ti", "Ti", "Ti", "Ti", "Ti", "Ti", "Ti", "Ti", "Ti", "Ti", "Ti", "Ti", "Ti", "Ti", "Ti", "Ti", "Ti", "Ti", "Ti"], "positions_angstrom": [[-0.008, -1.707, 13.585], [-5.935, -11.654, 13.48], [-2.885, -6.687, 13.41], [-7.279, -9.18, 13.621], [-4.277, -4.116, 13.487], [-1.51, -9.306, 13.472], [-1.456, -4.185, 13.535], [-7.274, -14.321, 13.464], [-4.39, -9.184, 13.494], [-2.953, -11.687, 13.513], [-0.109, -6.775, 13.489], [-5.689, -6.677, 13.467], [0.02, -3.36, 12.349], [-5.807, -13.382, 12.366], [-2.921, -8.396, 12.291], [-2.912, -10.074, 11.116], [0.006, -5.047, 11.172], [-5.79, -5.006, 11.132], [-1.456, -2.504, 11.178], [-7.26, -12.588, 11.123], [-4.348, -7.541, 11.088], [-4.379, -12.559, 11.121], [-1.452, -7.568, 11.098], [-7.224, -7.522, 11.19], [-5.824, -10.046, 11.171], [-2.895, -5.016, 11.152], [0.001, -10.072, 11.178], [-2.9, -1.693, 9.957], [0.005, -6.698, 9.955], [-5.815, -6.691, 9.955], [-2.902, -3.352, 8.767], [0.0, -8.379, 8.767], [-5.805, -8.379, 8.767], [-4.354, -10.892, 8.767], [-1.451, -5.865, 8.767], [-7.256, -5.865, 8.767], [-1.451, -0.838, 8.767], [-7.256, -10.892, 8.767], [-4.354, -5.865, 8.767], [0.0, -3.352, 8.767], [-5.805, -3.352, 8.767], [-2.902, -8.379, 8.767], [-5.807, -10.053, 7.55], [-2.904, -5.025, 7.55], [-0.002, -10.053, 7.55], [-0.002, -1.638, 6.321], [-5.807, -11.692, 6.321], [-2.905, -6.665, 6.321], [-7.23, -9.23, 6.323], [-4.328, -4.203, 6.323], [-1.425, -9.23, 6.323], [-1.483, -4.203, 6.322], [-7.288, -14.258, 6.322], [-4.386, -9.23, 6.322], [-2.904, -11.728, 6.433], [-0.002, -6.7, 6.433], [-5.807, -6.7, 6.433], [-0.003, -3.348, 5.5], [-5.808, -13.402, 5.5], [-2.906, -8.375, 5.5], [-7.821, -11.208, 15.886], [-10.034, -13.117, 15.881], [-9.37, -15.821, 16.02], [-8.669, -18.605, 16.033], [-11.924, -15.166, 15.861], [-11.319, -18.011, 15.889], [-10.638, -20.635, 15.851], [-13.856, -17.172, 15.969], [-13.367, -19.962, 16.007], [-12.752, -22.584, 15.773], [-16.03, -18.977, 16.066], [-15.504, -21.759, 15.89], [-14.598, -14.488, 15.992], [-9.095, -20.224, 18.297], [-11.144, -12.06, 18.306], [-10.414, -14.73, 18.364], [-9.782, -17.458, 18.334], [-13.079, -14.024, 18.342], [-12.401, -16.707, 18.303], [-11.74, -19.433, 18.304], [-15.111, -15.974, 18.342], [-14.409, -18.659, 18.3], [-13.811, -21.405, 18.316], [-8.448, -12.812, 18.277], [-7.743, -15.589, 18.311], [-15.772, -23.311, 18.331], [-7.97, -11.31, 20.768], [-9.979, -13.244, 20.768], [-9.309, -15.951, 20.768], [-8.639, -18.658, 20.768], [-11.988, -15.177, 20.768], [-11.319, -17.884, 20.768], [-10.649, -20.591, 20.768], [-13.998, -17.111, 20.768], [-13.328, -19.818, 20.768], [-12.658, -22.525, 20.768], [-16.007, -19.044, 20.768], [-15.337, -21.751, 20.768], [-14.668, -14.404, 20.768], [-9.086, -20.204, 23.081], [-11.095, -12.084, 23.081], [-10.426, -14.791, 23.081], [-9.756, -17.498, 23.081], [-13.105, -14.017, 23.081], [-12.435, -16.724, 23.081], [-11.765, -19.431, 23.081], [-15.114, -15.951, 23.081], [-14.444, -18.658, 23.081], [-13.774, -21.365, 23.081], [-8.416, -12.857, 23.081], [-7.746, -15.564, 23.081], [-15.784, -23.298, 23.081]]}, "notes_on_the_results": {"known_limit": "The work to part is the strained film's, while the metal's surface energy is the unstrained one. The contact angle, the cap on the work of adhesion and any interface energy therefore mix the two, and may be biased where the strain changes the film's area by over 5%, as it does in this cell. The size of that bias wasn't calculated. ", "warnings": ["By PET-MAD's energies of known phases, these two would react, by 0.04 eV an atom. This is their contact before any new phase has grown."]}, "run_times": ["search of a film's placings with PET-MAD (112 atoms): 39 s on 16 vCPUs (AMD EPYC).", "r²SCAN+rVV10 relaxation of a slab, 5 runs (52 to 112 atoms): 49 to 515 s each on 16 vCPUs (AMD EPYC, Intel Xeon)."]}